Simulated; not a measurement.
{"film": "amorphous InGaZnO₄ (cooled at 270 K/ps)", "defect": "one H in an oxygen vacancy", "method": "Plane-wave PAW DFT in VASP 6.6.1, with the potentials In_d, Ga_d_GW, Zn, O and H, at 450 eV, in a periodic amorphous cell of about 72 metal atoms, made self-consistent at the one k-point (¼, ¼, ¼). Each run begins with a rough one in PBEsol, which in a charged cell gives a BRMIX warning, as it starts from neutral atoms. Every run is a single point at a structure that r²SCAN relaxed in our DFT code, in a cell that a learned potential had quenched. A defect's structure is a minimum from a search about one site. It needn't be the lowest there, nor its charge the stable one. The cell has one defect for about 100 O, and a uniform background cancels any charge. Its O are matched to the perfect film's by the least movement, which also names any vacant site, and a distance from the defect is from the nearest of that site and its H. r²SCAN and LAK are meta-GGAs, and HSE06 is a screened hybrid. A shift is a core electron's binding energy, as XPS sees it, less its element's mean in the perfect cell. An initial-state shift has no hole, and is that of the depth of r²SCAN's 1s level, for the metals too. A shift with the hole comes from the cost in total energy of taking an electron from one atom's O 1s, In 3d, Ga 2p or Zn 2p shell and out of the cell, while the valence electrons relax, without spin, and the atoms and the other core electrons are held. That cost less the 1s level's depth is set against its mean over eight O, or two atoms of that metal, drawn at random from the perfect cell, and the difference is added to the initial-state shift. A defect's cell is aligned with the perfect one on the levels of the half of the atoms that lie furthest from the defect. The atoms described are any hydroxyl's O, the nearest metal to any H on metal and, where electrons are trapped, the nearby metal or pair of metals whose spheres gain most s electrons in r²SCAN. Beside an H, those must also match the metals that hold the electrons in our DFT code. If that leaves no O or no metal, the most changed one is added, which is that within 4 Å whose 1s level the defect moves most, up or down. In, Ga and Zn count as bonded to O within 2.65, 2.35 and 2.5 Å, and to H within 2.45, 2.2 and 2.25, and H to O within 1.3.", "film's_making": "The film is modelled by 8 cubic, periodic and stoichiometric cells of 168 atoms, with no surface and no hydrogen of their own. A learned potential cooled each from a melt, at 270 K/ps from 1,900 to 700 K, at no pressure. r²SCAN relaxed the cells to zero pressure, though a cube keeps a shear stress of about 1 GPa, and aged them: it put a vacancy (neutral, and +2) or a proton at each O, or a hydride beside each metal atom, relaxed, undid that and relaxed again, and kept any form that was over 0.04 eV lower with no O–O or metal–metal bond. A wider search can still find lower ones. A sputtered or ALD film isn't made so, and its structure may differ.", "known_errors": "An initial-state shift can have the wrong sign beside a defect: in our first 450 or so defects, r²SCAN's hole added 0.4 to 1.0 eV at a hydroxyl, and took 0.3 to 1.0 eV from a metal with trapped electrons, 0.2 ± 0.1 from a hydride's metal and 0.1 ± 0.2 from an O beside a vacancy. Beside a charged defect that was alone, with no free carriers, the shifts would be roughly 0.2 eV higher for each positive charge and lower for each negative one, which can be 100% of them, and that isn't added. The few drawn atoms leave the zero of the shifts with a hole unsure by about 0.04 eV, or 8% of a shift of 0.5 eV. In five defects' cells, a cutoff of 600 eV or four k-points moved r²SCAN's shifts by at most 0.01 eV, or 2% of their mean size. Between gases, such shifts were within about 5% of those of PySCF with all electrons, though each metal had only two or three gases. No larger cell was tried, and no second code has repeated a film.", "lab_check": "Against hydroxyls' measured O 1s shifts in eight crystalline hydroxides and oxyhydroxides, r²SCAN's were 14% (0.16 eV) off on average, mostly too small, which passes our bar of 25%. LAK's and HSE06's were 12% off. In amorphous InGaZnO₄, ZnGa₂O₄ and ZnAl₂O₄, seven separations of O 1s from a metal's line, less the same in that metal's own oxide, were 92% (0.23 eV) off in r²SCAN, which misses that bar, though the sources themselves scatter by 0.1 to 0.3 eV. The shifts of metal–metal bonds in GaSe and InSe had the right sign and were 33% too small, but are too few for a test. No shift at a vacancy or a hydride was checked.", "series": "XPS shifts: single H atoms in oxygen vacancies in amorphous InGaZnO₄ (cooled at 270 K/ps)", "cell": {"name": "cell 7, site 73", "atoms_with_no_defect": "In24 Ga24 Zn24 O96", "side_Å": 12.9, "film's_density_g/cm³": 5.75}, "charge": "−1", "hydrogen_is": "H on metal", "metals_about_the_vacant_site_in_the_perfect_film": "In2Ga2", "atoms_within_4_Å_of_the_defect_or_described_below,_by_their_numbers_in_this_cell,_xyz_in_Å": "the vacant site: -0.50 0.04 -0.52; H 167: 0.00 0.00 0.00; Ga 34: 0.68 1.34 -0.52; O 99: 0.68 0.43 -2.36; Ga 40: 0.19 -1.39 -2.24; In 17: -2.53 1.42 -0.92; O 149: -2.94 -0.51 -0.29; O 86: 0.48 2.21 1.28; O 100: -0.65 2.57 -1.19; O 98: -0.97 -2.45 -1.35; O 127: 0.46 -2.62 1.12; In 10: -0.06 1.01 2.80; O 117: 2.88 -0.85 0.43; O 164: -1.93 0.24 2.50; O 148: 2.48 1.89 -0.57; O 80: -2.66 0.63 -2.98; Zn 68: -2.86 -2.45 -0.85; Ga 39: 2.18 -2.31 1.43; Ga 25: 3.39 0.96 0.76; O 87: -2.61 2.65 0.81; O 125: 1.90 -2.16 -2.43; O 113: -0.68 -1.65 -3.89; Zn 51: 3.33 -1.05 -1.57; Zn 61: -2.54 -1.27 -3.51; In 2: -0.82 3.80 0.80; In 3: -1.72 -1.56 3.45; In 12: 0.69 -2.34 4.62", "about_this_form": ["This form is a minimum in r²SCAN, but not in HSE06. Relaxing it in HSE06 in our DFT code led to another structure, with a move of 0.6 Å. All values here, HSE06's included, are at r²SCAN's structure.", "A wider search in r²SCAN has since found a lower form at this site and charge.", "In r²SCAN this form's highest filled level lies over the conduction edge or within 0.3 eV of it, so in a larger cell the band may take its electrons.", "Its H is bonded as at charge +1, and metals nearby trap the two further electrons. Except in Ga-rich films with no In, such forms nearly always lie over their site's form at +1 in HSE06, even with the Fermi level at the conduction edge.", "The film doesn't go back once this defect is undone, so its changes include a lasting rearrangement."], "atoms": [{"line": "O 1s of atom 127", "is": "the most changed O within 4 Å", "neighbours_(and_how_many_O_each_metal_has)": "Ga at 1.77 Å (4 O), Ga at 1.79 Å (4 O)", "from_the_defect_Å": 2.89, "in_the_perfect_film": "Ga at 1.83 Å (4 O), Ga at 1.86 Å (4 O), In at 2.17 Å (6 O)", "moved_from_there_Å": 0.31, "initial-state_shift_in_r²SCAN_eV": -0.65, "of_which_the_change_from_the_perfect_film_eV": -1.03, "shift_with_the_hole_eV": {"r²SCAN": -0.46, "LAK": -0.44, "HSE06": -0.48}}, {"line": "Ga 2p of atom 34", "is": "the nearest metal to an H on metal", "neighbours": "O at 1.88, 1.94, 2.02 and 2.05 Å; H at 1.59 Å; nearest metal Ga at 3.02 Å", "from_the_defect_Å": 1.59, "in_the_perfect_film": "O at 1.88, 1.90, 1.90, 1.99 and 2.00 Å; nearest metal Ga at 3.04 Å", "moved_from_there_Å": 0.2, "initial-state_shift_in_r²SCAN_eV": -0.03, "of_which_the_change_from_the_perfect_film_eV": -0.1, "shift_with_the_hole_eV": {"r²SCAN": -0.14, "LAK": -0.13, "HSE06": -0.19}}, {"line": "In 3d of atom 3", "is": "a metal with a share of the trapped electrons", "neighbours": "O at 2.05, 2.13 and 2.18 Å; nearest metal In at 2.80 Å", "from_the_defect_Å": 4.16, "in_the_perfect_film": "O at 2.09, 2.12, 2.13, 2.14, 2.17 and 2.36 Å; nearest metal Ga at 2.95 Å", "moved_from_there_Å": 2.62, "s_electrons_gained_in_r²SCAN": 0.2, "initial-state_shift_in_r²SCAN_eV": 0.09, "of_which_the_change_from_the_perfect_film_eV": 0.55, "shift_with_the_hole_eV": {"r²SCAN": -0.43, "LAK": -0.49, "HSE06": -0.49}}, {"line": "In 3d of atom 12", "is": "a metal with a share of the trapped electrons", "neighbours": "O at 2.14, 2.23, 2.24, 2.38 and 2.63 Å; nearest metal In at 2.80 Å", "from_the_defect_Å": 5.23, "in_the_perfect_film": "O at 2.08, 2.10, 2.16, 2.18 and 2.38 Å; nearest metal In at 3.11 Å", "moved_from_there_Å": 0.29, "s_electrons_gained_in_r²SCAN": 0.11, "initial-state_shift_in_r²SCAN_eV": 0.38, "of_which_the_change_from_the_perfect_film_eV": -0.12, "shift_with_the_hole_eV": {"r²SCAN": -0.13, "LAK": -0.14, "HSE06": -0.2}}], "other_atoms_within_4_Å": {"columns": "the atom (and its neighbours), its distance from the defect in Å, its initial-state shift in r²SCAN, and the change in that from the perfect film, in eV", "rows": ["O 99 (Ga3) 2.22 0.12 0.32", "Ga 40 (4 O, was 5 O) 2.34 0.08 -0.21", "In 17 (5 O, was 6 O) 2.49 0.29 -0.04", "O 149 (InGaZn, was In2GaZn) 2.51 -0.51 -0.58", "O 86 (In2Ga) 2.60 -0.50 -0.14", "O 100 (In2Ga2) 2.62 0.50 0.21", "O 98 (GaZn2, was InGaZn2) 2.66 -0.59 -0.37", "In 10 (4 O) 2.98 -0.02 -0.08", "O 117 (Ga2Zn) 3.04 0.47 -0.09", "O 164 (In2Zn) 3.16 -0.41 0.10", "O 148 (InGa2) 3.17 0.01 -0.11", "O 80 (In3Zn) 3.33 0.30 0.01", "Zn 68 (5 O) 3.45 -0.20 -0.09", "Ga 39 (4 O) 3.48 0.35 -0.28", "Ga 25 (4 O) 3.60 -0.09 -0.25", "O 87 (In2Ga) 3.62 -0.12 -0.01", "O 125 (InGaZn2) 3.77 0.31 -0.07", "O 113 (GaZn3) 3.77 0.10 -0.27", "Zn 51 (4 O) 3.83 0.17 0.02", "Zn 61 (4 O) 3.85 0.29 0.31", "In 2 (6 O) 3.97 -0.25 -0.06"]}, "initial-state_shifts_in_r²SCAN_of_the_cell's_95_O": {"mean_change_from_the_perfect_film_of_the_13_within_4_Å_eV": -0.16, "greatest_eV": {"here": 0.67, "at_the_same_sites_in_the_perfect_film": 0.7}, "number_over_+0.8_eV": {"here": 0, "at_the_same_sites_in_the_perfect_film": 0}}, "rough_addition_to_the_shifts_beside_the_defect_if_it_were_alone,_with_no_background_or_free_carriers,_as_a_point_charge_in_the_film's_calculated_static_permittivity_eV": -0.22, "mean_seconds_for_one_hole_on_16_vCPUs,_with_the_last_two_starting_from_r²SCAN's_orbitals": {"the start in PBEsol": 279, "r²SCAN": 465, "LAK": 538, "HSE06": 2959}, "run_times": ["r²SCAN ground state, with core levels and field gradients, in VASP, 2 runs (168 atoms): 680 to 855 s each on 16 vCPUs (AMD EPYC).", "single points with a core hole in r²SCAN, then LAK, then HSE06, in VASP, 4 runs (168 atoms): 3,256 to 5,509 s each on 16 vCPUs (AMD EPYC, Intel Xeon).", "LAK ground state, with core levels and field gradients, in VASP (168 atoms): 706 s on 16 vCPUs (Intel Xeon).", "HSE06 ground state, with core levels and field gradients, in VASP (168 atoms): 2,466 s on 16 vCPUs (Intel Xeon)."]}